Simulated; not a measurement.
{"formula": "C5H8N6O", "space_group": "P-1", "property": "orbital make-up of the electronic states", "method": {"name": "r²SCAN+rVV10, with Löwdin's projections of the states", "program": "our DFT code", "known_error": "In our tests on 61 crystals, our DFT code and VASP agreed within 0.05 eV on a centre and 1 point on a share nine times in ten, but another choice of orbitals often changes a share by 10 to 60% of itself, and typically moves a centre by 0.1 eV, or by 0.3 for an early metal's d and 0.7 for a metal's p."}, "notes": ["Our DFT code projects the states on free atoms' orbitals, made orthogonal by Löwdin's method, and our own script averages over energy, so counts and shares are approximate.", "A shell's centre is the mean energy of the middle 80% of its filled states, over all its element's atoms, and its marks are the means around their 10% and 90% points. Its count includes its share of the bonds, so a formally empty shell has one too.", "Energies are from the valence-band top, and states are counted down to −12 eV. A shell may have gaps between its marks, so its centre is a mean and needn't be a level. Weight in a distant band can pull a mark far out, and the centre too.", "The shares of the highest filled and the lowest empty state are means over any states that are degenerate with them. Those within 0.3 eV can differ, since a flatter band nearby can outweigh that state.", "The rest of the states lies in shells that aren't named, such as most elements' outer s, or in no orbital, as between the atoms.", "The remaining notes are on the crystal's structure and ground state.", "In a crystal of molecules, the gap in r²SCAN+rVV10 was typically 35 to 45% narrower than by G₀W₀ in our tests."], "caution": "Some of these results are doubtful; see the notes after them.", "structure": {"cell": {"a": 7.133, "b": 6.807, "c": 7.424, "alpha": 98.71, "beta": 96.86, "gamma": 104.2}, "sites": [["C", "2i", 0.0187, 0.243, 0.4542], ["C", "2i", 0.0906, 0.7545, 0.3997], ["C", "2i", 0.1373, 0.2036, 0.2051], ["C", "2i", 0.1878, 0.4655, 0.7899], ["C", "2i", 0.2142, 0.3554, 0.4961], ["H", "2i", 0.156, 0.1595, 0.0638], ["H", "2i", 0.1718, 0.5967, 0.0498], ["H", "2i", 0.2664, 1.0143, 0.8024], ["H", "2i", 0.3436, 0.9469, 0.5474], ["H", "2i", 0.3524, 0.8683, 0.3138], ["H", "2i", 0.3938, 0.6857, 0.9771], ["H", "2i", 0.3798, 0.2301, 0.772], ["H", "2i", 0.4309, 0.3936, 0.3185], ["O", "2i", 0.401, 0.1051, 0.8087], ["N", "2i", 0.0024, 0.6413, 0.2338], ["N", "2i", 0.027, 0.852, 0.7295], ["N", "2i", 0.267, 0.5735, 0.9612], ["N", "2i", 0.2794, 0.8589, 0.4224], ["N", "2i", 0.288, 0.3283, 0.3356], ["N", "2i", 0.3081, 0.4665, 0.6619]], "relaxed_in": "r²SCAN+rVV10", "starting_structure": "a measured one from the Crystallography Open Database"}, "values": {"filled_shells": {"C 2p": {"electrons_per_atom": 2.2, "centre_eV": -6.14, "lower_mark_eV": -10.4, "upper_mark_eV": -1.4}, "H 1s": {"electrons_per_atom": 0.5, "centre_eV": -7.8, "lower_mark_eV": -10.6, "upper_mark_eV": -5.5}, "O 2p": {"electrons_per_atom": 5.0, "centre_eV": -4.72, "lower_mark_eV": -8.4, "upper_mark_eV": -2.5}, "N 2p": {"electrons_per_atom": 3.8, "centre_eV": -5.01, "lower_mark_eV": -10.0, "upper_mark_eV": -1.2}}, "shares_within_0.3_eV_of_the_valence_band_top_percent": {"N 2p": 53, "C 2p": 45, "the rest": 2}, "shares_within_0.3_eV_of_the_conduction_band_bottom_percent": {"C 2p": 55, "N 2p": 37, "H 1s": 1, "the rest": 7}, "shares_of_the_highest_filled_state_percent": {"N 2p": 56, "C 2p": 41, "the rest": 2}, "shares_of_the_lowest_empty_state_percent": {"C 2p": 54, "N 2p": 36, "H 1s": 1, "the rest": 8}}, "ground_state": {"method": "r²SCAN+rVV10", "program": "our DFT code", "energy_above_hull_meV_per_atom": 79, "magnetic_order": "none"}, "notes_on_the_results": {"notes": ["What a shell has below the lowest energy that is counted, as in the 2s bands of N, O and F, is left out, so its count can be short. That limit may run through a band here, so the marks and centres of C 2p, H 1s and N 2p may depend on it.", "The remaining notes are on the crystal's structure and ground state.", "Learned potentials relaxed some other structures of this formula and put them higher, and DFT didn't calculate them, so one may still be lower."]}, "run_times": {"this_property": ["Our DFT code, r²SCAN+rVV10 single point with density of states (40 atoms, 4×4×4 k-mesh, 576-point k-mesh for the density of states): 78 s on 16 vCPUs (AMD EPYC)."]}}